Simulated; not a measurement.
{"formula": "Sr3Mn2VO9", "space_group": "P2/c", "property": "electronic permittivity and Born charges", "method": {"name": "HSE06 perturbation theory, with the ions held, on the structure from r²SCAN+U (U = 1.7 eV on Mn and 1 eV on V), in its magnetic order", "program": "dft", "known_error": "In our tests of HSE06 on 15 magnetic insulators, beside four in which it gave no value or didn't finish, the electronic permittivity was typically 6% from the measured one, and no crystal's mean error was much over 10%, except in two compounds of Eu, whose values were 20 and 51% too high."}, "notes": ["The indices and the reflectance, at normal incidence, hold well below the gap and above the vibrations, and the polarisability is by Clausius and Mossotti's relation. A single permittivity is a mean over directions, and the single index and the reflectance follow from the mean electronic permittivity. The principal indices are listed lowest first, and the birefringence is their spread.", "Tensors have x along a and y in the plane of a and b, and a Born tensor is that of the atom at its site's listed position, with a row for each direction of the field. An element's sites are numbered in the structure's order.", "The remaining notes are on the crystal's structure and ground state.", "In our tests on oxides, the gap in r²SCAN with a U missed measured ones by 0.5 eV on average, and was about as often too wide as too narrow.", "r²SCAN+U can choose the wrong magnetic order, or give one to a crystal that really has none."], "caution": "Some of these results are doubtful; see the notes after them.", "structure": {"cell": {"a": 6.665, "b": 5.476, "c": 9.388, "beta": 90.66}, "sites": [["Sr", "2e", 0, 0.2453, 0.25], ["Sr", "4g", 0.3286, 0.2424, 0.5837], ["Mn", "4g", 0.1628, 0.2493, 0.9175], ["V", "2f", 0.5, 0.2589, 0.25], ["O", "2a", 0, 0, 0], ["O", "2c", 0, 0.5, 0], ["O", "2e", 0, 0.7367, 0.25], ["O", "4g", 0.3348, 0.0161, 0.8321], ["O", "4g", 0.3363, 0.2444, 0.087], ["O", "4g", 0.3413, 0.4741, 0.3326]], "relaxed_in": "r²SCAN+U (U = 1.7 eV on Mn and 1 eV on V)", "starting_structure": "a calculated one from the Alexandria database"}, "values": {"electronic_permittivity": 8.16, "refractive_index": 2.86, "principal_refractive_indices": [2.573, 2.808, 3.158], "birefringence": 0.585, "reflectance_below_the_gap": 0.232, "electronic_polarisability_Å3_per_formula_unit": 28.8, "electronic_permittivity_tensor": [[8.33, 0, -1.67], [0, 7.89, 0], [-1.67, 0, 8.26]], "born_charges_e": [{"site": "Sr1", "mean": 2.48, "tensor": [[2.64, 0, -0.02], [0, 2.43, 0], [0.22, 0, 2.36]]}, {"site": "Sr2", "mean": 2.6, "tensor": [[2.54, 0.03, -0.03], [0.04, 2.61, -0.31], [-0.15, -0.08, 2.64]]}, {"site": "Mn", "mean": 3.88, "tensor": [[3.12, -1.91, 0.67], [-1.87, 3.71, 2.13], [1.96, 1.34, 4.83]]}, {"site": "V", "mean": 8.93, "tensor": [[10.6, 0, 0.39], [0, 7.65, 0], [-1.91, 0, 8.56]]}, {"site": "O1", "mean": 1.93, "tensor": [[2.35, 4.75, -2.79], [3.18, 2.38, -2.47], [-3.48, -4.27, 1.07]]}, {"site": "O2", "mean": -2.98, "tensor": [[-1.86, 0.17, 0.17], [2.78, -5.22, -2.2], [-0.06, -0.03, -1.87]]}, {"site": "O3", "mean": -2.92, "tensor": [[-0.76, 0, 1.3], [0, -1.63, 0], [-3.3, 0, -6.37]]}, {"site": "O4", "mean": -3.21, "tensor": [[-3.83, 2.44, 1.39], [1.0, -3.01, -0.81], [1.52, -1.76, -2.79]]}, {"site": "O5", "mean": -3.03, "tensor": [[-4.03, -0.06, -3.25], [-1.12, -1.6, -1.71], [-1.15, -0.04, -3.47]]}, {"site": "O6", "mean": -3.96, "tensor": [[-4.28, 3.09, 1.69], [2.4, -4.51, -1.55], [2.08, -2.48, -3.08]]}]}, "ground_state": {"method": "r²SCAN+U", "program": "dft", "energy_above_hull_meV_per_atom": 48, "magnetic_order": "antiferromagnetic"}, "notes_on_the_results": {"notes": ["Where the gap without exact exchange is narrow or closed, as it is here, HSE06's electronic permittivity can be far off.", "In HSE06, a Born charge on O is over +5 e in one direction, as in very few of our runs. So the electrons may be near an instability, and these values far off.", "The structure's stability wasn't tested in HSE06. In r²SCAN+U a vibration at Γ is imaginary, at 80i cm⁻¹.", "The remaining notes are on the crystal's structure and ground state.", "The crystal's relaxation began in space group P-3m1 with 15 atoms in the primitive cell, and didn't keep that symmetry.", "Against the structure on which the magnetic orders were first compared, the lowest one's relaxation shifts atoms by up to 0.12 Å."]}, "run_times": {"this_property": ["HSE06 single point (60 atoms, 12 k-points, spin-polarised): 4.0 min on 16 vCPUs (Intel Xeon).", "HSE06 DFPT permittivity and Born charges with their ground state (60 atoms, 12 k-points, further k-points of its own for the field's response, spin-polarised): 56 min on 32 vCPUs (Intel Xeon).", "Together these used 31 vCPU-hours."]}}